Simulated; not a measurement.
{"formula": "Ca3AgZn8", "space_group": "R3m", "property": "relaxed structure and formation energy", "method": {"name": "r²SCAN", "program": "dft", "known_error": "On alloys and other crystals with few anions or none in our tests, it missed measured formation enthalpies by 0.05 eV per atom and volumes by 1.5% on average. Its competing phases and elements may have used any of our builds. Put on one zero, their energies agreed within 0.13 meV per atom in nine of ten, but about one magnetic run in fifty ended in another state."}, "notes": ["A learned potential took the relaxation's first steps, and DFT finished it. No distortion of lower symmetry was looked for, except any that an order of spins or orbitals brings, so the crystal may be unstable against one.", "The hull is built from a list of measured and predicted phases of these elements, in the same method. Most of those were relaxed by a learned potential and then loosely by DFT, which in a few left the potential's cell as it was.", "In our tests the cohesive energies of 22 transition metals missed by 0.4 eV per atom on average, and a compound carries its elements' errors in proportion.", "The states at the Fermi level are averaged over about 0.1 eV.", "A label such as Ca1 counts that element's sites, in the structure's order.", "The formation energy is relative to fcc Ca, fcc Ag and hcp Zn.", "Our list of phases has no other structure of this formula, so none was compared."], "values": {"formation_energy_eV_per_atom": -0.227, "energy_above_hull_meV_per_atom": 59, "cohesive_energy_eV_per_atom": 1.97, "band_gap_eV": 0.0, "states_at_fermi_level_per_eV_per_atom": 0.37, "unenhanced_sommerfeld_coefficient_mJ_per_K2_per_mol_of_atoms": 0.88, "density_g_per_cm3": 5.67, "volume_Å3_per_atom": 18.33, "magnetic_order": "none", "dimensions_of_bonding": 3, "is_polar": true, "nearest_neighbours_Å": {"Zn–Zn": 2.65, "Ca–Zn": 3.07, "Ag–Zn": 3.1}, "neighbours": {"Ca1": "12 Zn (3 at 3.07, 3 at 3.13 and 6 at 3.17 Å), 3 Ag at 3.25 Å and 1 Ca at 3.36 Å", "Ca2": "12 Zn (9 at 3.16 and 3 at 3.22 Å) and 4 Ca (3 at 3.35 and 1 at 3.36 Å)", "Ca3": "12 Zn (6 at 3.09, 3 at 3.16 and 3 at 3.33 Å), 1 Ag at 3.20 Å and 3 Ca at 3.35 Å", "Ag": "12 Zn (3 at 3.10, 3 at 3.13 and 6 at 3.15 Å) and 4 Ca (1 at 3.20 and 3 at 3.25 Å)", "Zn1": "6 Zn (3 at 2.65 and 3 at 2.69 Å), 3 Ca at 3.13 Å and 3 Ag at 3.13 Å [icosahedron]", "Zn2": "6 Zn (3 at 2.69 and 3 at 2.77 Å) and 6 Ca at 3.16 Å [icosahedron]", "Zn3": "6 Zn (2 at 2.67, 3 at 2.69 and 1 at 2.77 Å), 1 Ag at 3.10 Å and 5 Ca (2 at 3.16, 2 at 3.17 and 1 at 3.33 Å) [icosahedron]", "Zn4": "6 Zn (1 at 2.65, 2 at 2.67 and 3 at 2.69 Å), 4 Ca (1 at 3.07, 2 at 3.09 and 1 at 3.22 Å) and 2 Ag at 3.15 Å [icosahedron]"}, "lowest_mixture_of_other_formulas": [{"formula": "CaZn5", "space_group": "P6/mmm", "share_of_atoms": 0.5, "formation_energy_eV_per_atom": -0.263, "structure_is_from": "the Materials Project"}, {"formula": "CaZn2", "space_group": "Imma", "share_of_atoms": 0.333, "formation_energy_eV_per_atom": -0.318, "structure_is_from": "the Materials Project"}, {"formula": "Ca2Ag3Zn", "space_group": "Cm", "share_of_atoms": 0.167, "formation_energy_eV_per_atom": -0.294, "structure_is_from": "OQMD"}], "energy_above_that_mixture_meV_per_atom": 59}, "structure": {"cell": {"a": 5.361, "c": 26.515}, "sites": [["Ca", "3a", 0, 0, 0], ["Ca", "3a", 0, 0, 0.1269], ["Ca", "3a", 0, 0, 0.5086], ["Ag", "3a", 0, 0, 0.6294], ["Zn", "3a", 0, 0, 0.3147], ["Zn", "3a", 0, 0, 0.8174], ["Zn", "9b", 0.1673, 0.8327, 0.3975], ["Zn", "9b", 0.1671, 0.8329, 0.9001]], "relaxed_in": "r²SCAN", "before_relaxation": {"source": "a calculated one from the Alexandria database", "space_group": "R3m", "cell": {"a": 5.411, "c": 27.086}, "sites": [["Ca", "3a", 0, 0, 0], ["Ca", "3a", 0, 0, 0.1274], ["Ca", "3a", 0, 0, 0.5101], ["Ag", "3a", 0, 0, 0.6288], ["Zn", "3a", 0, 0, 0.3153], ["Zn", "3a", 0, 0, 0.818], ["Zn", "9b", 0.167, 0.833, 0.3984], ["Zn", "9b", 0.1669, 0.8331, 0.9007]]}}, "notes_on_the_results": {"notes": ["No lower state came from starting with parallel or opposed spins."]}, "run_times": {"relaxation_and_ground_state": ["The learned potential PET-MAD, first guess at the structure, which DFT may not use (12 atoms): 12 s on 4 vCPUs (AMD EPYC).", "r²SCAN single point, 9 runs (12 atoms): from 19 s (49 k-points, spin-polarised) to 52 s (500 k-points) on 4 vCPUs (AMD EPYC), summing to 5.3 min.", "r²SCAN single point, 2 runs (24 atoms, 98 k-points, spin-polarised, light settings): 24 to 27 s each on 16 vCPUs (AMD EPYC).", "r²SCAN relaxation, 2 runs (12 atoms, 5 steps): 15 s (196 k-points) and 23 s (500 k-points) on 16 vCPUs (AMD EPYC).", "r²SCAN single point with band energies (12 atoms, 242 k-points, bands at 98 k-points): 17 s on 16 vCPUs (AMD EPYC).", "Together these used 50 vCPU-minutes."]}}